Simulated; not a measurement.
{"formula": "TaPd2Zn", "space_group": "P4/mmm", "property": "relaxed structure and formation energy", "method": {"name": "r²SCAN", "program": "dft", "known_error": "On alloys and other crystals with few anions or none in our tests, it missed measured formation enthalpies by 0.05 eV per atom and volumes by 1.5% on average. Its competing phases and elements may have used any of our builds. Put on one zero, their energies agreed within 0.13 meV per atom in nine of ten, but about one magnetic run in fifty ended in another state."}, "notes": ["A learned potential took the relaxation's first steps, and DFT finished it. No distortion of lower symmetry was looked for, except any that an order of spins or orbitals brings, so the crystal may be unstable against one.", "The values with spin–orbit coupling rest on a further run, with no atom moved. All the others leave it out.", "The hull is built from a list of measured and predicted phases of these elements, in the same method. Most of those were relaxed by a learned potential and then loosely by DFT, which in a few left the potential's cell as it was.", "In our tests the cohesive energies of 22 transition metals missed by 0.4 eV per atom on average, and a compound carries its elements' errors in proportion.", "The states at the Fermi level are averaged over about 0.1 eV.", "The formation energy is relative to bcc Ta, fcc Pd (ferromagnetic in r²SCAN, unlike the real metal; the moments lower that metal by about 10 meV per Pd atom) and hcp Zn.", "Our list of phases has no other structure of this formula, so none was compared."], "values": {"formation_energy_eV_per_atom": -0.451, "energy_above_hull_meV_per_atom": 34, "cohesive_energy_eV_per_atom": 4.86, "band_gap_eV": 0.0, "states_at_fermi_level_per_eV_per_atom": 0.46, "unenhanced_sommerfeld_coefficient_mJ_per_K2_per_mol_of_atoms": 1.08, "density_g_per_cm3": 12.73, "volume_Å3_per_atom": 14.98, "magnetic_order": "none", "formation_energy_with_spin_orbit_eV_per_atom": -0.448, "band_gap_with_spin_orbit_eV": 0.0, "states_at_fermi_level_with_spin_orbit_per_eV_per_atom": 0.46, "dimensions_of_bonding": 3, "is_polar": false, "nearest_neighbours_Å": {"Pd–Zn": 2.65, "Ta–Pd": 2.82}, "neighbours": {"Ta": "8 Pd at 2.82 Å and 4 Ta at 2.84 Å [cuboctahedron]", "Pd": "4 Zn at 2.65 Å, 4 Ta at 2.82 Å and 4 Pd at 2.84 Å [cuboctahedron]", "Zn": "8 Pd at 2.65 Å and 4 Zn at 2.84 Å [cuboctahedron]"}, "shortest_distances_of_other_pairs_Å": {"Ta–Zn": 3.71}, "lowest_mixture_of_other_formulas": [{"formula": "TaPd", "space_group": "P4/nmm", "share_of_atoms": 0.5, "formation_energy_eV_per_atom": -0.374, "structure_is_from": "the Materials Project"}, {"formula": "PdZn", "space_group": "P4/mmm", "share_of_atoms": 0.5, "formation_energy_eV_per_atom": -0.596, "structure_is_from": "the Materials Project"}], "energy_above_that_mixture_meV_per_atom": 34}, "structure": {"cell": {"a": 2.841, "c": 7.421}, "sites": [["Ta", "1a", 0, 0, 0], ["Pd", "2h", 0.5, 0.5, 0.2672], ["Zn", "1b", 0, 0, 0.5]], "relaxed_in": "r²SCAN", "before_relaxation": {"source": "a calculated one from the Alexandria database", "space_group": "P4/mmm", "cell": {"a": 2.854, "c": 7.568}, "sites": [["Ta", "1a", 0, 0, 0], ["Pd", "2h", 0.5, 0.5, 0.2643], ["Zn", "1b", 0, 0, 0.5]]}}, "notes_on_the_results": {"notes": ["No lower state came from starting with parallel or opposed spins. The first, coarse run had moments, which died in the relaxation."]}, "run_times": {"relaxation_and_ground_state": ["The learned potential PET-MAD, first guess at the structure, which DFT may not use (4 atoms): 14 s on 4 vCPUs (AMD EPYC).", "r²SCAN single point, 9 runs: from 6 s (4 atoms, 576 k-points, light settings) to 14 s (8 atoms, 288 k-points, spin-polarised, light settings) on 4 vCPUs (AMD EPYC), summing to 89 s.", "r²SCAN relaxation, 2 runs (4 atoms, 600 k-points, spin-polarised, 5 steps): 16 to 17 s each on 4 vCPUs (AMD EPYC).", "r²SCAN relaxation (4 atoms, 3,468 k-points, 5 steps): 12 s on 16 vCPUs (AMD EPYC).", "r²SCAN single point with band energies (4 atoms, 726 k-points, bands at 328 k-points): 11 s on 4 vCPUs (AMD EPYC).", "r²SCAN single point with density of states (4 atoms, 2,250 k-points): 17 s on 4 vCPUs (AMD EPYC).", "r²SCAN+SOC single point with density of states (4 atoms, 2,250 k-points): 13 s on 16 vCPUs (AMD EPYC).", "Together these used 18 vCPU-minutes."]}}